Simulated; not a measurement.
{"formula": "TaNiGa", "space_group": "F-43m", "property": "piezoelectric response", "method": {"name": "r²SCAN, from the Berry phases and stresses of strained cells, the Born charges and the vibrations at Γ, at 0 K", "program": "dft", "known_error": "In our tests of r²SCAN on three crystals like wurtzite, d₃₃ was 2 to 20% from the measured one, and a soft crystal's coefficients, or those whose electrons' and atoms' parts largely cancel, can be much further off."}, "notes": ["The coefficients are the independent ones of one domain, in Voigt's notation, with x along a and y in the plane of a and b. e is for a held strain, and d for a free crystal. Both change sign in the inverted crystal.", "The values leave out spin–orbit coupling.", "The remaining notes are on the crystal's structure and ground state.", "In an intermetallic compound, boride, carbide or silicide of a transition metal, the gap in r²SCAN can be too wide as well as too narrow.", "With spin–orbit coupling a gap in r²SCAN is usually too narrow, so it needn't be nearer the real one than the gap without."], "structure": {"cell": {"a": 5.699}, "sites": [["Ta", "4a", 0, 0, 0], ["Ni", "4c", 0.25, 0.25, 0.25], ["Ga", "4b", 0.5, 0.5, 0.5]], "relaxed_in": "r²SCAN", "starting_structure": "a calculated one from the Alexandria database"}, "values": {"largest_longitudinal_e_C_per_m2": 0.27, "largest_longitudinal_d_pC_per_N": 1.2, "largest_shear_d_pC_per_N": 2.1, "size_of_hydrostatic_d_pC_per_N": 0.0, "largest_longitudinal_g_mV_m_per_N": 4.5, "largest_thickness_coupling_k2_percent": 0.1, "largest_shear_thickness_coupling_k2_percent": 0.2, "largest_clamped_film_e31f_C_per_m2": 0.24, "largest_harvesting_figure_GPa": 0.22, "e_C_per_m2": {"e14": 0.23}, "d_pC_per_N": {"d14": 2.1}, "elastic_constants_GPa": {"C11": 306, "C12": 121, "C44": 108}}, "ground_state": {"method": "r²SCAN", "program": "dft", "energy_above_hull_meV_per_atom": 0, "magnetic_order": "none"}, "notes_on_the_results": {"notes": ["The longitudinal e is largest in size along [111], at +0.27 C/m². Of that, −0.23 comes from the electrons with the atoms held, and +0.50 from the atoms' shifts, to which the vibration at 203 cm⁻¹ (64% Ga and 34% Ta, by kinetic energy) gives +0.39.", "A plate's most nearly longitudinal thickness vibration has a coupling k² of up to 0.1%, with the plate's normal along [111]. Along it, the static permittivity with the cell held is 30.7, and the stiffness against stretching is 327 GPa. A shear thickness vibration's k² is up to 0.2%, with the normal along [110]. Its motion is along (x, y, z) = (0.00, 0.00, 1.00), with an e of 0.23 C/m² in size and a stiffness at zero field of 108 GPa. The static permittivity along that normal is 30.7.", "In a film that its substrate holds in the plane, the transverse coefficient e₃₁,f, which is the charge on its faces for a stretch in the plane, is up to 0.24 C/m² in size, with the film's normal along (x, y, z) = (0.44, 0.44, 0.78). With that normal, e₃₁,f is −0.24 C/m² for a stretch along (x, y, z) = (0.71, −0.71, 0.00), against −0.10 for one across that. Of the −0.24, +0.21 comes from the electrons with the atoms held, and −0.45 from the atoms' shifts, to which the vibration at 203 cm⁻¹ (64% Ga and 34% Ta, by kinetic energy) gives −0.35. The harvesting figure e₃₁,f²/ε is up to 0.22 GPa, with the normal along (x, y, z) = (0.44, 0.44, 0.78), where the film's relative permittivity is 30.7.", "In size, the largest longitudinal d is 1.2 pC/N, along [111]. The largest voltage coefficient g of a plate with electrodes on its faces, which is d over the free crystal's permittivity, both along its normal, is 4.5 mV m/N, along [111]. The largest shear coefficient of any cut is 2.1 pC/N in size, with the field along [001], and the shear in the plane normal to the field. The crystal isn't polar, so an equal pressure on all sides gives no polarisation."]}, "run_times": {"this_property": ["r²SCAN DFPT Γ-point phonons, permittivity and Born charges with their ground state (3 atoms, 9×9×9 k-mesh, 13×13×13 k-mesh for the density and further k-points of its own for the field's response): 50 s on 4 vCPUs (AMD EPYC).", "r²SCAN single point with Berry-phase polarisation, 3 runs (3 atoms, 11×11×11 k-mesh): 7 to 15 s each on 4 vCPUs (AMD EPYC), summing to 36 s.", "Together these used 5.7 vCPU-minutes."]}}